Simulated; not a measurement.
{"formula": "K2Zn(CN)4", "space_group": "Fd-3m", "property": "the elastic constants, and the bulk, shear and Young's moduli", "method": {"name": "small strains, starting from the crystal as relaxed in r²SCAN+D3", "program": "our DFT code", "run_in": "r²SCAN+D3", "as_run": ["Our DFT code strained the relaxed crystal, in r²SCAN+D3."], "in_general": "The cell is strained slightly along each independent direction, its atoms are relaxed, and the elastic constants are read from the stresses, in the ground state's own method and magnetic order. The moduli are Hill's means for a dense polycrystal at 0 K. They say how a perfect crystal gives at first, and nothing of when it yields or breaks. Our DFT code, VASP or ABINIT gives the forces and stresses, and our own scripts fit the constants to them. Outside our DFT code they also relax the atoms, and they correct VASP's stress for its cutoff."}, "notes": ["Our DFT code strained the relaxed crystal, in r²SCAN+D3."], "structure": {"origin_choice": 2, "cell": {"a": 12.433}, "sites": [["K", "16c", 0, 0, 0], ["Zn", "8b", 0.375, 0.375, 0.375], ["C", "32e", 0.2825, 0.2825, 0.2825], ["N", "32e", 0.2286, 0.2286, 0.2286]], "relaxed_in": "r²SCAN+D3", "starting_structure": "a calculated one from the Materials Project"}, "values": {"bulk_modulus_in_GPa": 20, "shear_modulus_in_GPa": 4, "Young's_modulus_in_GPa": 11}, "notes_on_the_results": {"notes": ["Elastic constants in GPa (atoms relaxed under strains of about 1%): C₁₁ = 27.1, C₁₂ = 16.0, C₄₄ = 3.2.", "A polycrystal, by Hill's mean: bulk modulus 19.7 GPa, shear modulus 4.0 GPa, Young's modulus 11.2 GPa, Poisson's ratio 0.41."]}, "run_times": {"this_calculation": ["Our DFT code, r²SCAN+D3 relaxation in a fixed cell for the elastic constants, 3 runs (22 atoms, 4×4×4 k-mesh, 4 steps): 12 to 35 s each on 16 vCPUs, summing to 75 s."]}}